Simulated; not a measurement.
{"series": "Reduction of Mo(VI) with 2 × fluoride, at a net charge of q, to Mo(V), with a proton for each electron", "what_changes": "the net charge q, by protons", "about": "These values are gathered from the members' own records, and the series may have further members that aren't given here. A pair of members is compared in the methods that have both. The methods disagree on it if two put it in opposite orders, each by more than any stated margin, and it's otherwise too close to tell if one is within that margin. Signs are counted likewise. A percentage is null where the mean size is within the margin. Agreement between methods doesn't show that they're right.", "quantities": [{"quantity": "standard potential against the hydrogen electrode, in V, with 12 outer waters", "methods_and_checks": ["Single points in def2-TZVPD and SMD water, with any CCSD(T) in a local approximation (DLPNO) and near its basis limit, on B3LYP-D4's structures and vibrations of the lowest forms that a learned potential proposed, at 25 °C. Any CCSD(T) has ωB97M-V's outer waters. All methods share their arrangements, which scatter by about 6 kJ/mol a solute, so small differences between members may be chance. Against 76 potentials that were measured, or follow from measured constants, ωB97M-V's values with 12 outer waters were 0.20 V off on average (34% of their mean size), with a mean error of +0.12. The other methods' average misses were: PBE0-D3(BJ) 0.19, r²SCAN-D4 0.31, CCSD(T) 0.08 (on 12). Between like-charged cases that differ only in the ion or the ligand, the 104 changes were off by 35% of their measured mean size, and 96% of the 83 of 0.2 V or more had the right sign. Within one oxidation state, the 46 changes were off by 14% of their measured mean size, and 100% of the 35 of 0.2 V or more had the right sign. The check of ωB97M-V, whose marks were 0.3 V, 50% and 85%, was passed."], "members": [{"member": "q = 0", "note": "[MoO₂F₂(H₂O)₂] + H⁺ + e⁻ ⇌ [MoOF₂(OH)(H₂O)₂]. Its record lists a doubt.", "ωB97M-V": 0.45, "PBE0-D3(BJ)": 0.38, "r²SCAN-D4": -0.04}, {"member": "q = −1", "note": "[MoO₂F₂(OH)(H₂O)]⁻ + H⁺ + e⁻ ⇌ [MoOF₂(OH)₂]⁻ + H₂O.", "ωB97M-V": 0.37, "PBE0-D3(BJ)": 0.38, "r²SCAN-D4": -0.07}, {"member": "q = −2", "note": "[MoO₃F₂(H₂O)]²⁻ + H⁺ + e⁻ ⇌ [MoOF₂(OH)₃]²⁻.", "ωB97M-V": 0.19, "PBE0-D3(BJ)": 0.01, "r²SCAN-D4": -0.37}], "agreement": {"margin": 0.05, "all methods": {"on_each_member's_sign": {"agree": 0, "disagree": 2, "too_close_to_tell": 1}, "on_each_pair's_order": {"agree": 2, "disagree": 0, "too_close_to_tell": 1}}, "PBE0-D3(BJ) against ωB97M-V": {"on_each_member's_sign": {"agree": 2, "disagree": 0, "too_close_to_tell": 1}, "on_each_pair's_order": {"agree": 2, "disagree": 0, "too_close_to_tell": 1}, "mean_difference": -0.08, "mean_absolute_difference_as_percent_of_the_mean_size": 25.7, "mean_absolute_difference_in_changes_between_members_as_percent_of_their_mean_size": 73.1}, "r²SCAN-D4 against ωB97M-V": {"on_each_member's_sign": {"agree": 0, "disagree": 2, "too_close_to_tell": 1}, "on_each_pair's_order": {"agree": 2, "disagree": 0, "too_close_to_tell": 1}, "mean_difference": -0.497, "mean_absolute_difference_as_percent_of_the_mean_size": 147.5, "mean_absolute_difference_in_changes_between_members_as_percent_of_their_mean_size": 46.2}}}, {"quantity": "standard potential against the hydrogen electrode, in V, with no outer waters", "methods_and_checks": ["Single points in def2-TZVPD and SMD water, with any CCSD(T) in a local approximation (DLPNO) and near its basis limit, on B3LYP-D4's structures and vibrations of the lowest forms that a learned potential proposed, at 25 °C. Each species' form was chosen by ωB97M-V, allowing for outer waters, and so needn't be its lowest without them, or in another method. Against 76 potentials that were measured, or follow from measured constants, ωB97M-V's values with no outer waters were 0.47 V off on average (83% of their mean size), with a mean error of +0.43. The other methods' average misses were: PBE0-D3(BJ) 0.36, r²SCAN-D4 0.27, LC-ωPBE-D3(BJ) 0.44, CCSD(T) 0.29 (on 12). Between like-charged cases that differ only in the ion or the ligand, the 104 changes were off by 29% of their measured mean size, and 99% of the 83 of 0.2 V or more had the right sign. Within one oxidation state, the 46 changes were off by 18% of their measured mean size, and 100% of the 35 of 0.2 V or more had the right sign. The check of ωB97M-V, whose marks were 0.3 V, 50% and 85%, was missed."], "members": [{"member": "q = 0", "note": "[MoO₂F₂(H₂O)₂] + H⁺ + e⁻ ⇌ [MoOF₂(OH)(H₂O)₂]. Its record lists a doubt.", "ωB97M-V": 0.23, "PBE0-D3(BJ)": 0.09, "r²SCAN-D4": -0.28, "LC-ωPBE-D3(BJ)": 0.31}, {"member": "q = −1", "note": "[MoO₂F₂(OH)]⁻ + H⁺ + e⁻ ⇌ [MoOF₂(OH)₂]⁻.", "ωB97M-V": 0.35, "PBE0-D3(BJ)": 0.21, "r²SCAN-D4": -0.15, "LC-ωPBE-D3(BJ)": 0.42}, {"member": "q = −2", "note": "[MoO₃F₂(H₂O)]²⁻ + H⁺ + e⁻ ⇌ [MoOF₂(OH)₃]²⁻.", "ωB97M-V": 0.17, "PBE0-D3(BJ)": -0.02, "r²SCAN-D4": -0.38, "LC-ωPBE-D3(BJ)": 0.26}], "agreement": {"margin": 0.05, "all methods": {"on_each_member's_sign": {"agree": 0, "disagree": 3}, "on_each_pair's_order": {"agree": 2, "disagree": 0, "too_close_to_tell": 1}}, "PBE0-D3(BJ) against ωB97M-V": {"on_each_member's_sign": {"agree": 2, "disagree": 0, "too_close_to_tell": 1}, "on_each_pair's_order": {"agree": 3, "disagree": 0}, "mean_difference": -0.157, "mean_absolute_difference_as_percent_of_the_mean_size": 62.7, "mean_absolute_difference_in_changes_between_members_as_percent_of_their_mean_size": 27.8}, "r²SCAN-D4 against ωB97M-V": {"on_each_member's_sign": {"agree": 0, "disagree": 3}, "on_each_pair's_order": {"agree": 3, "disagree": 0}, "mean_difference": -0.52, "mean_absolute_difference_as_percent_of_the_mean_size": 208.0, "mean_absolute_difference_in_changes_between_members_as_percent_of_their_mean_size": 27.8}, "LC-ωPBE-D3(BJ) against ωB97M-V": {"on_each_member's_sign": {"agree": 3, "disagree": 0}, "on_each_pair's_order": {"agree": 2, "disagree": 0, "too_close_to_tell": 1}, "mean_difference": 0.08, "mean_absolute_difference_as_percent_of_the_mean_size": 32.0, "mean_absolute_difference_in_changes_between_members_as_percent_of_their_mean_size": 11.1}}}]}